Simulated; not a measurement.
{"formula": "SrCaCuGa", "space_group": "Amm2", "property": "Bader charges", "method": {"name": "r²SCAN, with Bader's analysis of the density", "program": "our DFT code", "known_error": "In our tests on over 100 crystals, our DFT code's and VASP's mean charges of an element differed by 0.01 e in the median, and by about 0.3 e at most, in perchlorates, where our DFT code's match a calculation with all the electrons."}, "notes": ["A Bader charge is not an oxidation state: in a salt it's usually smaller, and in an alloy it also counts how the atoms share the space.", "Our own script averages the atoms' charges, and gives any maximum of the density on a bond between two like atoms of a non-metal or metalloid to those atoms.", "Electrons between the atoms, as in an electride, count as an atom's unless the density has a maximum there."], "structure": {"cell": {"a": 4.395, "b": 4.794, "c": 10.447}, "sites": [["Sr", "2a", 0, 0, 0], ["Ca", "2b", 0.5, 0, 0.2918], ["Cu", "2a", 0, 0, 0.7], ["Ga", "2b", 0.5, 0, 0.6067]], "relaxed_in": "r²SCAN", "starting_structure": "a calculated one from the Alexandria database"}, "values": {"mean_charges_e": {"Sr": 1.26, "Ca": 1.3, "Cu": -1.23, "Ga": -1.34}, "mean_basin_volumes_Å3": {"Sr": 22.8, "Ca": 17.8, "Cu": 32.5, "Ga": 37.0}}, "ground_state": {"method": "r²SCAN", "program": "our DFT code", "energy_above_hull_meV_per_atom": 47, "magnetic_order": "none"}, "run_times": {"this_property": ["Our DFT code, r²SCAN single point with Bader charges (4 atoms, 2,000 k-points): 89 s on 4 vCPUs (Intel Xeon)."]}}